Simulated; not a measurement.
{"formula": "Rb3Ac2BiS6", "space_group": "C2/m", "property": "point defect", "of": {"defect": "Ba on Rb's site", "site": ["Rb", "4g", 0, 0.3337, 0]}, "method": {"name": "r²SCAN+rVV10 supercell at one k-point, searched from several starting structures in PBEsol, corrected for its size, and set against HSE06's band edges", "program": "VASP 6.6.1, with our DFT code for the band edges and the permittivity, and pydefect 0.10.1 for the correction", "known_error": "Twenty donors' levels were 0.15 eV from measured ones on average, but the seven deeper than 0.1 eV were 0.4 off and the worst 1.4; formation energies were 0.5 eV off for Schottky and Frenkel pairs, nearly all in halides, and a like calculation of neutral oxygen vacancies was 0.8 eV off."}, "notes": ["Charges from +1 to −1 were calculated, in a supercell of 48 atoms whose images lie 11.8 Å apart. There, at one mean-value k-point, away from Γ, VASP relaxed twelve defect structures with PBEsol, and then, with r²SCAN+rVV10, the best at each charge that the defect held. A relaxation stops, often at its first step in the second functional, once it is predicted to gain under 4 meV more in the first or 8 meV in the second, and that gain is counted. One that runs out of steps may have up to 50 meV left. The size correction (after Kumagai and Oba) uses a static permittivity of 9 to 22 by axis. Of two sites it is on the one that is lowest at a charge of +1, by 0.01 eV in PBEsol. Its other charges were started only there, and on another site its levels may differ.", "This Ba has its usual valence at a charge of +1, so at −1 the last electrons may be trapped on the host's atoms beside it. Only the nearest neighbours are listed, so longer bonds may be left out. In such a compound of Bi, HSE06's gap may be too wide as well as too narrow, and the levels' depths err with it. The edges' error also passes into the formation energies of charged states, and of those with a shallow or localised carrier.", "The remaining notes are on the crystal's structure and ground state.", "Without spin–orbit coupling, the gap in r²SCAN+rVV10 of a compound of Pb, Bi or Po can be far wider than the real one, as it is in PbTe and Bi₂Te₃.", "With spin–orbit coupling a gap in r²SCAN+rVV10 is usually too narrow, so it needn't be nearer the real one than the gap without."], "structure": {"cell": {"a": 7.508, "b": 13.004, "c": 8.04, "beta": 108.14}, "sites": [["Rb", "2a", 0, 0, 0], ["Rb", "4g", 0, 0.3337, 0], ["Bi", "2d", 0, 0.5, 0.5], ["Ac", "4h", 0, 0.1667, 0.5], ["S", "4i", 0.2467, 0, 0.7055], ["S", "8j", 0.2295, 0.3391, 0.7059]], "relaxed_in": "r²SCAN+rVV10", "starting_structure": "a calculated one from the Alexandria database"}, "values": {"host_band_gap_eV": 3.76, "stable_charges": [1, -1], "further_charges_may_be_stable": true, "transition_levels": [{"charges": "+1/-1", "above_valence_band_eV": 3.0, "below_conduction_band_eV": 0.76}], "formation_energy_with_fermi_level_at_valence_band_top_eV": {"+1": -1.45, "0": 1.6, "-1": 4.54}, "formation_energy_with_fermi_level_in_mid_gap_eV": 0.43, "growth_for_these_energies": {"favours_the_defect": "most", "chemical_potentials_from_elements_at_0_K_eV": {"Ba": -3.88, "Rb": -1.71}, "in_equilibrium_with": ["elemental Bi", "solid RbAcS₂ (structure by analogy)", "solid RbBiS₂ from the Materials Project", "solid BaS from the Materials Project", "solid BaAc₂S₄ (structure by analogy)"]}, "capture_of_a_carrier": {"charge_before": -1, "captures": "hole", "zero_phonon_line_eV": 2.94, "relaxation_energy_eV": 0.72, "mean_phonon_energy_meV": 17, "huang_rhys_factor": 41.5, "classical_barrier_to_nonradiative_capture_eV": 1.73, "emission_peak_if_radiative_eV": 2.23, "emission_width_at_300_K_eV": 0.46}}, "ground_state": {"method": "r²SCAN+rVV10", "program": "our DFT code", "energy_above_hull_meV_per_atom": 3, "magnetic_order": "none"}, "notes_on_the_results": {"notes": ["Aligned by the mean electrostatic potential, HSE06's valence-band top lies 0.28 eV below r²SCAN+rVV10's, and its conduction-band bottom 0.22 eV above r²SCAN+rVV10's, whose gap is 3.26 eV with the supercell's settings. These values leave out spin–orbit coupling, which narrows the ground state's gap by 0.53 eV. Unless it is said below, a deep level stays put while those edges move, so its depth changes by that edge's shift.", "The level (+1/−1) takes more than one electron at once, but there the charge 0 lies 0.05 eV higher, so near that a negative U isn't shown.", "At a charge of +1, it has 6 S at 3.21 to 3.25 Å, where Rb had 6 S at 3.33 to 3.43 Å. At a charge of −1, it has 6 S at 2.93 to 3.32 Å, where Rb had 6 S at 3.33 to 3.43 Å, and lies 0.3 Å off the site, and 2 S atoms have moved 0.7 to 0.8 Å off their sites.", "These energies put the crystal 3 meV per atom above its competing phases of other formulas, which is within the functional's error, so it is taken as level with them, which narrows the chemical potentials' range or fixes them.", "At a charge of −1 the defect can capture a hole from the valence-band top, which frees 2.94 eV. The atoms then move, by 8.5 amu^½ Å in mass-weighted distance, and give 0.72 eV to phonons, so the emission peaks at 2.23 eV. Of that relaxation, 0.13 eV is the correction for the cell's size, mostly for the ions' polarisation beyond it. The motion and its forces are only those within the cell. By the forces that set off that motion, the phonons' mean energy is 17 meV, and so the Huang–Rhys factor is 42. That makes the band 0.26 eV wide at half its height in the cold, and 0.46 eV at 300 K. The two states' parabolas cross 1.7 eV up, which is the classical barrier to capture without light. Any error in HSE06's gap passes into these energies. This capture is at the level (0/−1), 2.94 eV above the valence-band top and 0.82 eV below the conduction-band bottom. That isn't among the levels above, since the state at a charge of 0 misses being stable by 0.05 eV where it comes nearest. In that state, with one unpaired electron and 71% of the atoms' spin on one Bi, it has 6 S at 3.01 to 3.29 Å, where Rb had 6 S at 3.33 to 3.43 Å. Stiff modes rule the phonons' mean energy, so the Huang–Rhys factor is a lower bound. The hole is taken from its band's edge, though by this method it first traps itself in this crystal, by 0.32 eV, which would lower the zero-phonon line by as much. In our tests in GaN, this method's emission peaks were 0.15 to 0.9 eV too low.", "At a charge of −1 the extra electrons spread widely from each of the search's usual starting structures that settled in PBEsol, whose conduction band lies too low. So four distorted starting structures were relaxed again at a k-point where that band lies 0.22 eV higher. The lowest structure that kept those electrons localised was relaxed in r²SCAN+rVV10 at the usual k-point, and kept them there too.", "With the Fermi level less than 1.45 eV above the valence-band top its energy is below zero, so it would form until it had pushed the Fermi level back."]}, "run_times": {"this_property": ["Our DFT code, r²SCAN single point, 2 runs (12 atoms): 9 s (3×3×3 k-mesh) and 23 s (5×5×5 k-mesh) on 4 vCPUs (AMD EPYC).", "Our DFT code, r²SCAN single point with band energies, 3 runs (12 atoms, 3×3×3 k-mesh): from 13 s (bands at 75 k-points) to 14 s (bands at 78 k-points) on 16 vCPUs (AMD EPYC), summing to 40 s.", "Our DFT code, r²SCAN single point with band energies (12 atoms, 63 k-points, bands at 4 k-points): 28 s on 4 vCPUs (AMD EPYC).", "Our DFT code, HSE06 single point with band energies (12 atoms, 18 k-points, bands at 6 k-points): 3.9 min on 16 vCPUs (AMD EPYC).", "Our DFT code, r²SCAN DFPT Γ-point phonons, permittivity and Born charges with their ground state (12 atoms, 3×3×3 k-mesh, 4×4×4 k-mesh for the field's response in a reduced basis, 384-point k-mesh for the sum of the electric susceptibility): 3.8 min on 16 vCPUs (AMD EPYC).", "pydefect, finite-size charge corrections, 13 runs: 2 to 3 s each on 4 vCPUs (AMD EPYC), summing to 27 s.", "Its runs, timed or not, include those on the perfect crystal, and any on an element, but not those behind its hull of competing phases."]}}